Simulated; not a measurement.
{"formula": "BaIr2GeP", "space_group": "I4mm", "property": "relaxed structure and formation energy", "method": {"name": "r²SCAN", "program": "our DFT code", "known_error": "On compounds other than oxides and halides in our tests, it missed measured formation enthalpies by 0.06 eV per atom and volumes by 1.6% on average. Its competing phases and elements may have used one too. Put on one zero, their energies agreed within 0.13 meV per atom in nine of ten, but about one magnetic run in fifty ended in another state."}, "notes": ["A learned potential took the relaxation's first steps, and DFT finished it. No distortion of lower symmetry was looked for, except any that an order of spins or orbitals brings, so the crystal may be unstable against one.", "The values with spin–orbit coupling rest on a further run, with no atom moved. All the others leave it out. In our tests on six compounds, our DFT code and VASP differed by 0.01 eV per atom on average in the coupling's effect on the formation energy.", "The hull is built from a list of measured and predicted phases of these elements, in the same method. Most of those were relaxed by a learned potential and then loosely by DFT, which in a few left the potential's cell as it was.", "In our tests the cohesive energies of 22 transition metals missed by 0.4 eV per atom on average, and a compound carries its elements' errors in proportion.", "The states at the Fermi level are averaged over about 0.1 eV.", "Our list of phases has no other structure of this formula, so none was compared."], "values": {"formation_energy_eV_per_atom": -0.88, "energy_above_hull_meV_per_atom": 0, "cohesive_energy_eV_per_atom": 5.59, "band_gap_eV": 0.0, "states_at_fermi_level_per_eV_per_atom": 0.36, "unenhanced_sommerfeld_coefficient_mJ_per_K2_per_mol_of_atoms": 0.86, "density_g_per_cm3": 9.9, "volume_Å3_per_atom": 20.98, "magnetic_order": "none", "formation_energy_with_spin_orbit_eV_per_atom": -0.857, "band_gap_with_spin_orbit_eV": 0.0, "states_at_fermi_level_with_spin_orbit_per_eV_per_atom": 0.36, "dimensions_of_bonding": 3, "is_polar": true, "nearest_neighbours_Å": {"Ir–P": 2.32, "Ir–Ge": 2.48, "Ba–P": 3.43}, "neighbours": {"Ba": "4 P at 3.43 Å and 4 Ge at 3.46 Å", "Ir": "2 P at 2.32 Å, 2 Ge at 2.48 Å and 4 Ir at 2.85 Å", "Ge": "4 Ir at 2.48 Å and 4 Ba at 3.46 Å", "P": "4 Ir at 2.32 Å and 4 Ba at 3.43 Å [PIr₄Ba₄ square antiprism]"}, "shortest_distances_of_other_pairs_Å": {"Ba–Ir": 3.65}, "lowest_mixture_of_other_formulas": [{"formula": "BaIr2Ge2", "space_group": "P2_1/c", "share_of_atoms": 0.5, "formation_energy_eV_per_atom": -0.701, "structure_is_by_analogy": true}, {"formula": "BaIr2P2", "space_group": "C2/c", "share_of_atoms": 0.5, "formation_energy_eV_per_atom": -1.009, "structure_is_from": "Alexandria"}], "energy_above_that_mixture_meV_per_atom": -25}, "structure": {"cell": {"a": 4.036, "c": 12.884}, "sites": [["Ba", "2a", 0, 0, 0], ["Ir", "4b", 0, 0.5, 0.2365], ["Ge", "2a", 0, 0, 0.3484], ["P", "2a", 0, 0, 0.6475]], "relaxed_in": "r²SCAN", "before_relaxation": {"source": "a calculated one from the Open Quantum Materials Database", "space_group": "I4mm", "cell": {"a": 4.069, "c": 12.844}, "sites": [["Ba", "2a", 0, 0, 0], ["Ir", "4b", 0, 0.5, 0.2383], ["Ge", "2a", 0, 0, 0.3523], ["P", "2a", 0, 0, 0.6477]]}}, "notes_on_the_results": {"notes": ["Through its 4 P, Ba shares edges with 4 Ba, and corners with 4 Ba (Ba–P–Ba 113°). That count leaves out Ir and Ge.", "The formation energy is relative to bcc Ba, fcc Ir, diamond Ge and black P (measured enthalpies usually start from red P or else from white P, which lies higher).", "The BaIr₂P₂ in the mixture lies 28 meV per atom below a measured form, which is in space group I4/mmm (COD 1531850).", "The relaxed crystal is itself among the listed phases, one from OQMD.", "No lower state came from starting with parallel spins."]}, "run_times": {"relaxation_and_ground_state": ["The learned potential PET-MAD, first guess at the structure, which DFT may not use (5 atoms): 14 s on 4 vCPUs (AMD EPYC).", "Our DFT code, r²SCAN single point, 5 runs (5 atoms): from 8 s (288 k-points, light settings) to 14 s (864 k-points) on 4 vCPUs (AMD EPYC), summing to 54 s.", "Our DFT code, r²SCAN relaxation (5 atoms, 400 k-points, 5 steps): 17 s on 4 vCPUs (AMD EPYC).", "Our DFT code, r²SCAN single point with band energies (5 atoms, 400 k-points, bands at 184 k-points): 23 s on 4 vCPUs (AMD EPYC).", "Our DFT code, r²SCAN single point with density of states (5 atoms, 243 k-points, 1,944-point k-mesh for the density of states): 18 s on 4 vCPUs (AMD EPYC).", "Our DFT code, r²SCAN+SOC single point with density of states (5 atoms, 243 k-points, 1,944-point k-mesh for the density of states): 25 s on 16 vCPUs (AMD EPYC).", "Together these used 15 vCPU-minutes."]}}